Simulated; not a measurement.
{"formula": "In2SnSe", "space_group": "I-42d", "property": "plasma frequency and Fermi velocity", "method": {"name": "r²SCAN+rVV10", "program": "The DFT code and BoltzTraP2 26.3.1", "known_error": "In our tests on 28 metals, its plasma frequencies missed the measured ones by 13% in the median and were mostly too high, most of all in the magnets Fe and FeSn, at 1.7 and 2.6 times the measured."}, "caution": "Some of these results are doubtful; see the notes after them.", "structure": {"cell": {"a": 6.34, "c": 12.959}, "sites": [["In", "8d", 0.2526, 0.25, 0.125], ["Sn", "4a", 0, 0, 0], ["Se", "4b", 0, 0, 0.5]], "relaxed_in": "r²SCAN+rVV10", "starting_structure": "a calculated one from the Alexandria database"}, "values": {"plasma_frequency_eV": null, "rms_fermi_velocity_1e5_m_per_s": null, "resistivity_times_mean_free_path_1e-16_ohm_m2": null}, "ground_state": {"method": "r²SCAN+rVV10", "program": "dft", "energy_above_hull_meV_per_atom": 54, "magnetic_order": "none"}, "notes_on_the_results": {"notes": ["BoltzTraP2 interpolated the bands from 11220 irreducible k-points. The sums over the Fermi surface are at 300 K, without spin–orbit coupling. The plasma frequency is Drude's, unscreened. All electrons are taken to have one mean free path λ, which isn't calculated. Correlations that make electrons heavier are left out. The figures below failed a check, so they are only a guide, and aren't given as values.", "The plasma frequency is 0.16 eV in the ab plane and 0.23 along c, with a root mean square of 0.19. The root-mean-square velocity is 5.58 × 10⁵ m/s.", "The resistivity times λ is 14000 × 10⁻¹⁶ Ω m² in the ab plane and 8100 along c, with a harmonic mean of 11000. A product of over 999 isn't given as a value, since it is only rough, and the k-mesh's noise can make it far too low.", "With under 0.02 states per eV and atom at the Fermi level the sums are unsure, since the k-meshes may miss or misjudge such small pockets of carriers. The valence and conduction bands overlap by next to nothing, if at all, so the number of carriers depends strongly on the temperature.", "These figures aren't quite converged: between the two densest k-meshes that were used, the lowest, the middle and the highest plasma frequency differ by 0.01, 0.01 and 0.02 eV, and their root mean square by 5%.", "A plasma frequency under 0.2 eV may be mostly the k-mesh's noise.", "The remaining notes are on the crystal's structure and ground state.", "The ground state's bands, in r²SCAN+rVV10, touch or overlap only slightly, and that functional can close a real gap."]}, "run_times": {"this_property": ["r²SCAN+rVV10 single point with band energies (8 atoms, 200 k-points, bands at 38 k-points): 24 s on 4 vCPUs (AMD EPYC).", "r²SCAN+rVV10 single point with band energies, 16 runs (8 atoms, 200 k-points): from 11 s (bands at 89 k-points) to 2.6 min (bands at 2,805 k-points) on 16 vCPUs, summing to 18 min.", "BoltzTraP2, band interpolation and Boltzmann transport, 5 runs (8 atoms, 4 bands): from 3 s (38 irreducible k-points) to 16 s (1,352 irreducible k-points) on 4 vCPUs (AMD EPYC), summing to 29 s.", "BoltzTraP2, band interpolation and Boltzmann transport, 2 runs (8 atoms, 4 bands): 65 s (3,848 irreducible k-points) and 13 min (11,220 irreducible k-points) on 32 vCPUs.", "Together these used 12 vCPU-hours."]}}